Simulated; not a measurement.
{"formula": "TaB2", "space_group": "P6/mmm", "property": "dilute substitutional solute", "of": {"solute": "Nb", "on_the_site_of": "Ta"}, "method": {"name": "r²SCAN supercell, relaxed in a fixed cell and corrected for its strain", "program": "dft", "known_error": "In pure non-magnetic metals, plain r²SCAN missed 22 measured heats of solution by 0.13 eV on average and up to 0.5, 32 changes of volume by 0.6 Å³ and up to 3.8, with transition metals' the worst, and 18 bindings with a vacancy by 0.07 eV and up to 0.2, and all three heats at saturation were 0.3 to 0.7 eV too high; no compound was checked."}, "notes": ["One atom of Nb took the place of one of Ta in a supercell of 81 atoms that repeats every 9.3 Å, and the atoms were relaxed in the fixed cell.", "No site between the atoms was calculated. Each relaxation kept its starting symmetry, so a lower form with less would have been missed. Zero-point motion and the entropy of vibrations are left out.", "The values leave out spin–orbit coupling."], "structure": {"cell": {"a": 3.09, "c": 3.306}, "sites": [["Ta", "1a", 0, 0, 0], ["B", "2d", "1/3", "2/3", 0.5]], "relaxed_in": "r²SCAN", "starting_structure": "a measured one from the Crystallography Open Database"}, "values": {"replaces": "Ta", "heat_of_solution_from_its_element_eV": -1.58, "chemical_potential_of_the_replaced_atom_for_that_heat_from_its_element_eV": -1.32, "heat_of_solution_at_saturation_eV": -0.14, "change_of_volume_Å3_per_solute_atom": 0.3, "strongest_binding_with_a_neighbouring_vacancy_eV": -0.05, "that_vacancy_is_of": "Ta"}, "ground_state": {"method": "r²SCAN", "program": "dft", "energy_above_hull_meV_per_atom": 65, "magnetic_order": "none"}, "notes_on_the_results": {"notes": ["Its heat of solution on Ta is −1.58 eV, counted from bcc Nb (space group Im-3m), so dissolving it gives off heat. That is for the growth of the host that favours the solute most, with a chemical potential, counted from the element at 0 K, of −1.32 eV for Ta, in equilibrium with solid Ta₅B₁₂ from our own calculations. At saturation the heat on Ta is −0.14 eV, with chemical potentials, counted from the elements at 0 K, of −1.44 eV for Nb and −1.32 eV for Ta, in equilibrium with solid Ta₅B₁₂ from our own calculations and solid Ta₁₁Nb₄B₂₀ (structure by analogy). That heat depends on how stable solid Ta₅B₁₂ and solid Ta₁₁Nb₄B₂₀ really are, for which only a predicted structure was used. With little or no cost even then, it may dissolve far beyond the dilute limit, or form a compound that isn't listed. The other elements' sites weren't calculated, and may be cheaper. The host lies 65 meV per atom above its competing phases, which set the chemical potentials. Its own atoms' are on average that much higher, and one element's may be several times that, which would shift the heats.", "Relaxing moves the nearest atoms: 12 B by under 0.01 Å on average. By the cell's stress and the host's bulk modulus, each atom of Nb would swell the crystal by 0.3 Å³, or 4% of a mean atom's volume. The Nb has next to no moment.", "Its binding energy with a vacancy of Ta at 3.31 Å is −0.05 eV, so they repel. There the Nb, which is on Ta, moves 0.02 Å away from the empty site. With other neighbours it is −0.07 eV for B at 2.43 Å and −0.08 eV for Ta at 3.09 Å. Each is counted from the solute and the vacancy in cells of their own, with every cell corrected for its strain. A lone vacancy takes −1.26 eV on Ta and −1.06 eV on B, in the growth for which the heat of solution is given."]}, "run_times": {"this_property": ["Choice of a supercell: 3 s on 16 vCPUs (AMD EPYC).", "r²SCAN single point, 3 runs (3 atoms, 7,938 k-points): 9 to 10 s each on 4 vCPUs, summing to 29 s.", "r²SCAN single point, 15 runs: from 25 s (81 atoms, 3×3×3 k-mesh, spin-polarised) to 4.4 min (80 atoms, 294 k-points) on 16 vCPUs (AMD EPYC), summing to 20 min.", "r²SCAN relaxation in a fixed cell, 12 runs (3×3×3 k-mesh): from 16 s (81 atoms, 4 steps) to 56 s (80 atoms, 5 steps) on 16 vCPUs (AMD EPYC), summing to 6.7 min.", "Together these used 7.2 vCPU-hours.", "Its runs, timed or not, include those on the perfect crystal, but not any shared ones behind its elements' energies and its competing phases."]}}